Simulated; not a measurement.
{"formula": "ZrTi3Rh6", "space_group": "P2_1/m", "property": "electric field gradients and quadrupole couplings", "method": {"name": "r²SCAN", "program": "dft", "known_error": "In our tests on 74 crystals, 83 quadrupole couplings of various elements lay typically 10% from the measured ones, and within 25% four times in five, though small ones can be far off."}, "notes": ["The gradients are for atoms at rest. Vzz is the tensor's principal value of largest size. A coupling is the size of eQVzz/h, for the isotope's tabulated quadrupole moment Q (Stone, IAEA, INDC(NDS)-0833, 2021). A site's number counts its element's sites in the structure's order."], "caution": "Some of these results are doubtful; see the notes after them.", "structure": {"cell": {"a": 8.129, "b": 4.091, "c": 9.083, "beta": 96.48}, "sites": [["Zr", "2e", 0.0603, 0.25, 0.3776], ["Ti", "2e", 0.2443, 0.25, 0.0466], ["Ti", "2e", 0.4404, 0.25, 0.6049], ["Ti", "2e", 0.6603, 0.25, 0.1762], ["Rh", "2e", 0.1724, 0.25, 0.7273], ["Rh", "2e", 0.3887, 0.25, 0.3169], ["Rh", "2e", 0.5286, 0.25, 0.8946], ["Rh", "2e", 0.7332, 0.25, 0.483], ["Rh", "2e", 0.8411, 0.25, 0.7901], ["Rh", "2e", 0.9348, 0.25, 0.0851]], "relaxed_in": "r²SCAN", "starting_structure": "a calculated one from the Alexandria database"}, "values": {"sites": {"Zr": {"Vzz_1e21_V_per_m2": -2.81, "asymmetry": 0.14, "isotope": "91Zr", "quadrupole_coupling_size_MHz": 11.9, "highest_NQR_line_MHz": 3.57}, "Ti1": {"Vzz_1e21_V_per_m2": 0.24, "asymmetry": 0.36, "Vzz_axis": "towards a neighbouring Rh", "isotope": "49Ti", "quadrupole_coupling_size_MHz": 1.46, "highest_NQR_line_MHz": 0.309}, "Ti2": {"Vzz_1e21_V_per_m2": -1.33, "asymmetry": 0.49, "Vzz_axis": "along b", "isotope": "49Ti", "quadrupole_coupling_size_MHz": 7.93, "highest_NQR_line_MHz": 1.66}, "Ti3": {"Vzz_1e21_V_per_m2": -0.82, "asymmetry": 0.56, "Vzz_axis": "at 36° to its shortest bond (to Rh)", "isotope": "49Ti", "quadrupole_coupling_size_MHz": 4.91, "highest_NQR_line_MHz": 1.02}, "Rh1": {"Vzz_1e21_V_per_m2": -3.97, "asymmetry": 0.05}, "Rh2": {"Vzz_1e21_V_per_m2": 3.58, "asymmetry": 0.41}, "Rh3": {"Vzz_1e21_V_per_m2": -5.9, "asymmetry": 0.59}, "Rh4": {"Vzz_1e21_V_per_m2": -4.86, "asymmetry": 0.8}, "Rh5": {"Vzz_1e21_V_per_m2": -7.45, "asymmetry": 0.89}, "Rh6": {"Vzz_1e21_V_per_m2": 11.3, "asymmetry": 0.12}}}, "ground_state": {"method": "r²SCAN", "program": "dft", "energy_above_hull_meV_per_atom": 20, "magnetic_order": "none"}, "notes_on_the_results": {"notes": ["At Ti1, a coarser mesh of k-points changes the gradient by 7%.", "At Zr, Rh1, Rh2, Rh3, Rh4, Rh5 and Rh6, a coarser mesh of k-points may change the gradient by up to a quarter, or by 0.04 × 10²¹ V/m² where it is small.", "Where the asymmetry is near 1, Vzz's sign and axis say little."]}, "run_times": {"this_property": ["r²SCAN single point with electric field gradients, 2 runs (20 atoms): 41 s (294 k-points) and 94 s (616 k-points) on 16 vCPUs (Intel Xeon)."]}}